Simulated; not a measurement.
{"formula": "Li4Ca5Pt4", "space_group": "I4/m", "property": "orbital make-up of the electronic states", "method": {"name": "r²SCAN, with Löwdin's projections of the states", "program": "our DFT code", "known_error": "In our tests on 61 crystals, our DFT code and VASP agreed within 0.05 eV on a centre and 1 point on a share nine times in ten, but another choice of orbitals often changes a share by 10 to 60% of itself, and typically moves a centre by 0.1 eV, or by 0.3 for an early metal's d and 0.7 for a metal's p."}, "notes": ["Our DFT code projects the states on free atoms' orbitals, made orthogonal by Löwdin's method, and our own script averages over energy, so counts and shares are approximate.", "A shell's centre is the mean energy of the middle 80% of its filled states, over all its element's atoms, and its marks are the means around their 10% and 90% points. Its count includes its share of the bonds, so a formally empty shell has one too.", "Energies are from the Fermi level, and states are counted down to −12 eV. A shell may have gaps between its marks, so its centre is a mean and needn't be a level. Weight in a distant band can pull a mark far out, and the centre too.", "Densities of states are of both spins, and are converged to about 5%, except beside narrow peaks and in dips. Those at the Fermi level are averaged over about 0.1 eV, so beside a steep edge they take in its tail.", "The empty d shell of Ca is projected on for the shares, and not for the counts.", "The d shell of Ca is wide enough to take in part of the neighbours' states, so its weight at the Fermi level can be too high.", "These states are calculated without spin–orbit coupling, which would split Pt 5d."], "caution": "Some of these results are doubtful; see the notes after them.", "values": {"filled_shells": {"Pt 5d": {"electrons_per_atom": 9.6, "centre_eV": -2.78, "lower_mark_eV": -3.2, "upper_mark_eV": -2.4}}, "states_at_the_fermi_level_per_eV_per_atom": 0.4, "mean_states_per_eV_per_atom_in_ranges_from_the_fermi_level": {"−1.5 to 0 eV": 0.3, "−0.3 to 0 eV": 0.35, "0 to 0.3 eV": 0.32, "0 to 1.5 eV": 0.44}, "shares_at_the_fermi_level_percent": {"Ca 3d": 31, "Pt 5d": 8, "the rest": 62}, "states_at_the_fermi_level_per_eV_per_atom_of_its_element": {"Ca 3d": 0.32, "Pt 5d": 0.099}}, "structure": {"cell": {"a": 11.45, "c": 4.203}, "sites": [["Li", "8h", 0.1056, 0.422, 0], ["Ca", "2a", 0, 0, 0], ["Ca", "8h", 0.2899, 0.6285, 0], ["Pt", "8h", 0.0606, 0.7484, 0]], "relaxed_in": "r²SCAN", "starting_structure": "a calculated one from the Alexandria database"}, "ground_state": {"method": "r²SCAN", "program": "our DFT code", "energy_above_hull_meV_per_atom": 19, "magnetic_order": "none"}, "notes_on_the_results": {"notes": ["Within 1.5 eV of the Fermi level the density of states, per eV and atom and averaged over about 0.1 eV, is highest (0.77) at the upper end of that range. Within 1.5 eV of the Fermi level it is lowest (0.085) at the lower end of that range.", "The rest of the states lies in shells that aren't named, such as most elements' outer s, or in no orbital, as between the atoms. At the Fermi level it is so large that the named shells are a poor description. Most metals' empty p shells aren't projected on, so their neighbours' counts and shares take in part of that weight."]}, "run_times": {"this_property": ["Our DFT code, r²SCAN single point with density of states, 2 runs (13 atoms, 9×9×9 k-mesh, 17×17×17 k-mesh for the density of states): 2.4 to 2.5 min each on 16 vCPUs (Intel Xeon).", "Of these, the runs added for the analysis of the shells (methods run: r²SCAN) used 38 vCPU-minutes.", "Of these, the runs added for the analysis of the Fermi level (methods run: r²SCAN) used 39 vCPU-minutes.", "A calculation may also rest on runs that weren't added for it."]}}